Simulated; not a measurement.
{"formula": "BaMg2S3", "space_group": "Immm", "property": "relaxed structure and formation energy", "method": {"name": "r²SCAN", "program": "dft", "known_error": "On compounds other than oxides and halides in our tests, it missed measured formation enthalpies by 0.06 eV per atom and volumes by 1.6% on average. Its competing phases and elements may have used one too. Put on one zero, their energies agreed within 0.13 meV per atom in nine of ten, but about one magnetic run in fifty ended in another state."}, "notes": ["A learned potential took the relaxation's first steps, and DFT finished it. No distortion of lower symmetry was looked for, except any that an order of spins or orbitals brings, so the crystal may be unstable against one.", "The hull is built from a list of measured and predicted phases of these elements, in the same method. Most of those were relaxed by a learned potential and then loosely by DFT, which in a few left the potential's cell as it was.", "A label such as S1 counts that element's sites, in the structure's order.", "The formation energy is relative to bcc Ba, hcp Mg and orthorhombic S₈.", "Our list of phases has no other structure of this formula, so none was compared.", "The gap in r²SCAN is typically 20 to 30% too narrow, by our tests."], "values": {"formation_energy_eV_per_atom": -1.904, "energy_above_hull_meV_per_atom": 23, "cohesive_energy_eV_per_atom": 4.29, "band_gap_eV": 2.4, "gap_is_direct": false, "least_direct_gap_eV": 2.78, "density_g_per_cm3": 3.37, "volume_Å3_per_atom": 23.15, "magnetic_order": "none", "dimensions_of_bonding": 3, "is_polar": false, "nearest_neighbours_Å": {"Mg–S": 2.47, "Ba–S": 3.31}, "neighbours": {"Ba": "8 S (4 at 3.31 and 4 at 3.32 Å) [BaS₈ cube]", "Mg": "5 S (1 at 2.47, 2 at 2.50 and 2 at 2.61 Å) [MgS₅ trigonal bipyramid]", "S1": "2 Mg at 2.47 Å (180° apart) and 4 Ba at 3.32 Å", "S2": "4 Mg (2 at 2.50 and 2 at 2.61 Å) and 2 Ba at 3.31 Å"}, "shortest_distances_of_other_pairs_Å": {"Mg–Mg": 3.66}, "lowest_mixture_of_other_formulas": [{"formula": "MgS", "space_group": "Fm-3m", "share_of_atoms": 0.667, "formation_energy_eV_per_atom": -1.677, "structure_is_from": "the Materials Project"}, {"formula": "BaS", "space_group": "Fm-3m", "share_of_atoms": 0.333, "formation_energy_eV_per_atom": -2.428, "structure_is_from": "the Materials Project"}], "energy_above_that_mixture_meV_per_atom": 23}, "structure": {"cell": {"a": 4.102, "b": 5.214, "c": 12.988}, "sites": [["Ba", "2a", 0, 0, 0], ["Mg", "4i", 0, 0, 0.3098], ["S", "2c", 0.5, 0.5, 0], ["S", "4j", 0.5, 0, 0.1996]], "relaxed_in": "r²SCAN", "before_relaxation": {"source": "a calculated one from the Alexandria database", "space_group": "Immm", "cell": {"a": 4.127, "b": 5.242, "c": 13.059}, "sites": [["Ba", "2a", 0, 0, 0], ["Mg", "4i", 0, 0, 0.3099], ["S", "2c", 0.5, 0.5, 0], ["S", "4j", 0.5, 0, 0.1996]]}}, "notes_on_the_results": {"notes": ["Through its 8 S, Ba shares faces with 2 Ba, edges with 2 Ba and 10 Mg, and corners with 4 Ba and 4 Mg. Through its 5 S, Mg shares edges with 5 Ba and 4 Mg, and corners with 2 Ba and 5 Mg (Mg–S–Mg 110 to 180°).", "The relaxed crystal is itself among the listed phases, one from Alexandria.", "No moments survive from a start with parallel spins.", "The band gap is indirect, from Γ to the zone-boundary point k = (0, 0, 1). The least direct gap lies at the zone-boundary point k = (0, 0, 1). Here k is in the reciprocal axes of the conventional cell."]}, "run_times": {"relaxation_and_ground_state": ["The learned potential PET-MAD, first guess at the structure, which DFT may not use (6 atoms): 10 s on 4 vCPUs (Intel Xeon).", "r²SCAN single point, 2 runs (6 atoms): 9 s (72 k-points, spin-polarised) and 10 s (320 k-points) on 4 vCPUs (AMD EPYC).", "r²SCAN relaxation (6 atoms, 72 k-points, 4 steps): 8 s on 4 vCPUs (AMD EPYC).", "r²SCAN single point with band energies, 2 runs (6 atoms, 72 k-points): 7 s (bands at 8 k-points) and 11 s (bands at 77 k-points) on 4 vCPUs (AMD EPYC).", "Together these used 3.7 vCPU-minutes."]}}